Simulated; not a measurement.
{"formula": "MnRh8Pt2", "space_group": "C2/m", "property": "magnetic ground state among collinear orders", "method": {"name": "r²SCAN", "program": "dft", "known_error": "On metals of V to Ni other than oxides and halides in our tests, it told rightly whether a magnet has a net moment or is an antiferromagnet in 82 of 96, made strong magnets' net moments 14% too large on average, and gave moments to 13 of 22 that have no magnetic order. Its competing phases and elements may have used any of our builds. Put on one zero, their energies agreed within 0.13 meV per atom in nine of ten, but about one magnetic run in fifty ended in another state."}, "notes": ["The moments are spins alone, and a site's is that within a sphere whose radius is about 0.4 of its atom's shortest bond.", "A label such as Rh1 counts that element's sites, in the structure's order.", "The values with spin–orbit coupling rest on a further run, with no atom moved and the spins started along c. All the others leave it out.", "Plain r²SCAN's moments in the antiferromagnetic metals that we tested were about right where the measured ones are large, but 1 to 2 μB too high where those are about 2 μB or less. Plain r²SCAN also gives moments, small or large, to many metals that have no magnetic order."], "caution": "Some of these results are doubtful; see the notes after them.", "values": {"magnetic_order": "antiferromagnetic", "kind_of_order_is_decided_in_this_method": false, "net_moment_μB_per_formula_unit": 0.0, "site_moments_μB": {"Mn": [3.71, -3.71], "Rh1": [0.16, -0.16], "Rh4": [0.04, -0.04], "Pt": [0.06, -0.06]}, "with_spin_orbit": {"sizes_of_spin_moments_μB": {"Mn": 3.7, "Rh": {"from": 0.0, "to": 0.15}}}, "without_it_on_the_same_k_points": {"sizes_of_spin_moments_μB": {"Mn": 3.7, "Rh": {"from": 0.0, "to": 0.17}}}, "list_of_orders": [{"order": "spins opposed in none of the Mn–Mn pairs at 3.82 Å, none at 6.05 Å and half at 7.16 Å", "energy_meV_per_magnetic_atom": -2.5}, {"order": "parallel spins", "energy_meV_per_magnetic_atom": 0}, {"order": "the ground state's order (spins opposed in all of the Mn–Mn pairs at 3.82 Å, none at 6.05 Å and 3/4 at 7.16 Å)", "energy_meV_per_magnetic_atom": 0.4}, {"order": "spins opposed in all of the Mn–Mn pairs at 3.82 Å, all at 6.05 Å and 1/4 at 7.16 Å", "energy_meV_per_magnetic_atom": 7.7}]}, "structure": {"cell": {"a": 13.785, "b": 3.83, "c": 6.047, "beta": 105.26}, "sites": [["Mn", "2a", 0, 0, 0], ["Rh", "4i", 0.0882, 0, 0.4517], ["Rh", "4i", 0.1797, 0, 0.9106], ["Rh", "4i", 0.3658, 0, 0.8217], ["Rh", "4i", 0.4565, 0, 0.2714], ["Pt", "4i", 0.2741, 0, 0.3609]], "relaxed_in": "r²SCAN", "starting_structure": "a calculated one from the Alexandria database"}, "ground_state": {"method": "r²SCAN", "program": "dft", "energy_above_hull_meV_per_atom": 65}, "notes_on_the_results": {"notes": ["By their coarse meshes of k-points, the list's energies can be several meV off.", "The magnetic order is undecided, since the lowest states are too close to rank with confidence. One of them has a net moment of 1.9 μB per formula unit, and the values are for another. Spins are opposed in all of the Mn–Mn pairs at 3.83 Å. The spins form alternating (110) layers, 3.7 Å apart.", "This is the lowest state found from seven collinear starts. The list's distances and energies, per Mn, are from rougher runs with fewer k-points, on the structure relaxed from parallel spins. With the two compared states relaxed and with the full k-points, this state lies 1.0 meV per Mn below parallel spins. The order that is lowest in the list ends 2.4 meV per Mn above this one. The list leaves out further states, from +14.1 up."]}}